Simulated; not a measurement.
{"formula": "MnH2Se2", "space_group": "C2/m", "property": "magnetic ground state among collinear orders", "method": {"name": "r²SCAN+rVV10", "program": "dft", "known_error": "On metals of V to Ni other than oxides and halides in our tests, it told rightly whether a magnet has a net moment or is an antiferromagnet in 82 of 96, made strong magnets' net moments 14% too large on average, and gave moments to 13 of 22 that have no magnetic order. Its competing phases and elements may have used any of our builds. Put on one zero, their energies agreed within 0.13 meV per atom in nine of ten, but about one magnetic run in fifty ended in another state."}, "notes": ["The moments are spins alone, and a site's is that within a sphere whose radius is about 0.4 of its atom's shortest bond.", "The polarisation is averaged over about 0.1 eV.", "r²SCAN+rVV10 can give a metal moments that are too large, or that the real one lacks, and can choose the wrong order."], "caution": "Some of these results are doubtful; see the notes after them.", "values": {"magnetic_order": "ferromagnetic", "kind_of_order_is_decided_in_this_method": false, "net_moment_μB_per_formula_unit": 3.0, "magnetisation_T": 0.37, "site_moments_μB": {"Mn": 3.22, "Se": -0.14}, "spin_polarisation_at_fermi_level_percent": 99, "whole_band_gap_of_the_insulating_spin_eV": 0.49, "list_of_orders": [{"order": "parallel spins", "energy_meV_per_magnetic_atom": 0}, {"order": "spins opposed in none of the Mn–Mn pairs at 3.53 Å, none at 6.11 Å and all at 8.64 Å", "energy_meV_per_magnetic_atom": 0.0}, {"order": "spins opposed in 1/3 of the Mn–Mn pairs at 3.53 Å, 2/3 at 6.11 Å and none at 8.64 Å", "energy_meV_per_magnetic_atom": 8.4}, {"order": "spins opposed in 1/3 of the Mn–Mn pairs at 3.53 Å, 2/3 at 6.11 Å and all at 8.64 Å", "energy_meV_per_magnetic_atom": 8.7}]}, "structure": {"cell": {"a": 6.112, "b": 3.532, "c": 8.641, "beta": 90.95}, "sites": [["Mn", "2a", 0, 0, 0], ["H", "4i", 0.0453, 0, 0.5294], ["Se", "4i", 0.3297, 0, 0.8378]], "relaxed_in": "r²SCAN+rVV10", "starting_structure": "a calculated one from the Alexandria database"}, "ground_state": {"method": "r²SCAN+rVV10", "program": "dft", "energy_above_hull_meV_per_atom": 23}, "notes_on_the_results": {"notes": ["By their coarse meshes of k-points, the list's energies can be several meV off.", "The magnetic order is undecided, since the lowest states are too close to rank with confidence. One of them has opposed spins and no net moment, and the values are for another.", "This is the lowest state found from nine collinear starts. The list's distances and energies, per Mn, are from rougher runs with fewer k-points, on the structure relaxed from parallel spins. With the full k-points, and relaxed only where that promised a gain, the best other state lies within 0.1 meV per Mn of it. The list leaves out further states, from +30 up.", "It is a half-metal, with its gap in the minority spin.", "The ground state's bands, in r²SCAN+rVV10, touch or overlap only slightly, and that functional can close a real gap."]}}